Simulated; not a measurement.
{"material": "amorphous SiO₂/largely crystalline HfO₂ with an oxide layer of 75% Ac and 25% Ga", "family": "dipole layers between amorphous silica and largely crystalline hafnia", "design": {"dopant": "Ac", "codopant": "Ga", "share": 25}, "added_cations_1e14_per_cm2": {"Ac": 5.44, "Ga": 1.81}, "method": "Learned potentials made this structure. NEP89 quenched the two films, and PET-MAD relaxed them, and then, with every mass set to 25 u, melted the middle of the stack at 5000 K, held it at 3200 K for 4.5 ps, cooled it to 1400 K in 9 ps and then to 100 K, and relaxed it. r²SCAN at 500 eV (PAW, Γ point, dipole correction) then relaxed it for up to 12 steps, towards 0.12 eV/Å. Atoms tagged 0 stayed where the potentials put them, and those tagged 2 moved as one body. The undoped stacks' and crystalline oxides' values were calculated beforehand in the DFT code, with the same PAW files. A threshold shift is the vacuum step of a blank, which is the same stack with a layer of HfO₂, less this stack's.", "check_against_measurements": "This method missed its check: for six elements, differences between mean shifts were 0.32 V off, where 0.25 was allowed and predicting no change gives 0.44. That supports a large change's direction, and not its size. The other quantities are unchecked. No measured shift was compared for Ac. No measured shift was compared for Ga.", "limits": "There is no silicon channel, gate metal or fixed charge, and the layer was put at the interface by hand. The potentials have no explicit long-range electrostatics. PET-MAD's energies favour large dipoles more than r²SCAN's do, so it probably exaggerates differences between layers. The slab's free faces can set its gap. The melt's height is fixed by an assumed volume for each oxide, which the added thickness mostly repeats.", "note": "This is one small glass. Its step scatters from glass to glass by 0.6 to 1.2 V, depending on the layer, so only the mean of many is a prediction. A state's shares are as the DFT code divides it among the atoms, and another division would give other shares.", "zero_of_the_shifts": "The blank only adds HfO₂ to HfO₂, which should shift nothing, yet its vacuum step lies 0.26 ± 0.05 V from that of the stack with no layer, for an unknown cause. So the zero of these shifts is unsure by about that much, and those from the blank were mostly more negative than the measured ones.", "threshold_shift_of_all_cells_V": {"mean": -0.491, "standard_error": 0.072, "cells": 126, "mean_from_the_stack_with_no_layer": -0.238}, "r2SCAN": {"vacuum_step_hafnia_less_silica_eV": 0.73, "slab_gap_eV": 3.289, "highest_filled_state_shares": {"Si": 0.0, "O": 0.95, "Hf": 0.05, "Ac": 0.0, "Ga": 0.0}, "lowest_empty_state_shares": {"Si": 0.19, "O": 0.73, "Hf": 0.0, "Ac": 0.07, "Ga": 0.01}, "threshold_shift_V": -2.663, "largest_force_left_eV_per_angstrom": 0.104, "dopants": {"Ac": {"effective_coordination_number": 5.6, "oxygen_bond_angstrom": 2.538, "share_of_its_oxygens_on_Si": 0.4, "share_of_its_oxygens_on_Hf": 0.56}, "Ga": {"effective_coordination_number": 4.65, "oxygen_bond_angstrom": 1.917, "share_of_its_oxygens_on_Si": 0.4, "share_of_its_oxygens_on_Hf": 0.6}}, "Si_O_Si_bridges": 42, "oxygens_on_one_Si": 12, "O_O_bonds": 0}, "structure_from_the_learned_potentials": {"cell_angstrom": [10.5, 10.5, 30.0], "elements": "Si O O O O Si Si O O O Si O Si O O Si Si O Si Si O O O O O O O Si O O Si O O O O O O O Si O Si Si O O Si O Si O O O O Si O O O O Si O O O Si O O Si O O Si O O Si Si Si O Hf Hf O O O O O O O O Hf O Hf O O O O O Hf O Hf O Hf O O O O O Hf Hf O O Hf Hf O O O O O Hf Hf O O O O Hf Hf O O O O Hf Hf O O O O Hf Hf O O Hf Hf O Hf Hf O O O Hf O O O Ac Ac Ac O O O Ga O O O Ac O O Ac O Ga Ac O", "tags": "00000101101101110010101010110010110000110110010101101101111000011010010022122212111111222121212112212111221211122211112212211211122222211221221111111111111111111111", "positions_angstrom": [[2.89, 8.423, 5.973], [7.888, 6.806, 6.321], [8.286, 2.009, 7.299], [9.665, 8.575, 5.825], [4.387, 8.602, 5.397], [0.231, 0.875, 12.995], [6.776, 9.222, 8.854], [4.23, 3.68, 9.929], [2.391, 5.254, 10.636], [8.072, 8.752, 7.99], [2.736, 7.518, 13.446], [9.984, 3.591, 10.013], [1.938, 3.24, 7.04], [5.19, 10.49, 11.918], [8.465, 6.078, 13.114], [9.32, 5.064, 9.963], [1.843, 8.073, 8.514], [3.144, 2.26, 6.56], [1.405, 6.526, 10.928], [1.388, 6.0, 6.514], [6.064, 2.154, 10.746], [4.971, 0.527, 5.808], [9.102, 8.529, 14.655], [1.742, 9.541, 5.615], [7.969, 5.037, 10.836], [8.966, 5.626, 8.509], [10.346, 6.19, 10.626], [7.718, 4.829, 12.473], [0.643, 9.047, 7.973], [0.4, 2.81, 6.736], [0.236, 2.148, 10.189], [2.182, 4.626, 6.277], [3.591, 8.612, 12.501], [6.112, 4.971, 12.619], [7.006, 9.18, 5.562], [5.868, 2.868, 6.252], [1.496, 6.551, 8.046], [10.315, 5.756, 6.217], [4.974, 9.339, 13.072], [6.352, 8.018, 9.87], [8.16, 8.385, 6.396], [8.035, 1.856, 13.566], [9.515, 1.346, 13.959], [10.125, 0.452, 6.345], [8.85, 5.644, 6.886], [1.769, 2.532, 10.758], [0.329, 9.528, 6.435], [1.973, 7.852, 10.111], [4.987, 1.571, 8.311], [10.285, 1.258, 11.454], [8.157, 3.336, 12.908], [9.874, 1.693, 7.317], [2.009, 8.106, 14.739], [7.071, 1.761, 14.816], [2.157, 7.042, 5.537], [7.09, 10.457, 9.892], [6.475, 0.675, 11.224], [6.25, 8.294, 12.857], [1.515, 6.969, 12.46], [5.635, 9.435, 7.727], [4.702, 1.822, 6.719], [6.578, 3.609, 8.613], [3.113, 8.473, 7.59], [2.15, 2.802, 14.521], [3.327, 2.313, 15.629], [1.97, 3.516, 8.625], [2.613, 3.731, 10.063], [10.328, 1.296, 8.802], [8.047, 4.34, 6.422], [5.454, 2.728, 9.384], [7.188, 3.207, 7.144], [5.518, 9.542, 6.114], [3.481, 2.086, 22.775], [10.48, 0.615, 24.168], [0.153, 9.711, 20.489], [6.976, 2.085, 22.78], [5.225, 4.573, 24.545], [5.231, 7.014, 24.596], [5.22, 8.605, 20.922], [5.232, 9.822, 24.541], [1.653, 3.551, 20.952], [0.766, 10.229, 16.006], [3.593, 8.277, 18.256], [3.478, 9.235, 20.245], [5.26, 3.357, 20.953], [10.264, 4.573, 20.389], [10.477, 4.613, 22.588], [10.475, 7.337, 22.783], [10.486, 9.864, 22.584], [10.205, 1.014, 19.476], [1.733, 9.819, 24.539], [7.113, 1.854, 16.924], [3.478, 4.614, 22.589], [4.148, 6.358, 18.024], [10.478, 2.088, 22.782], [9.766, 7.299, 18.431], [5.607, 6.605, 16.483], [3.478, 7.334, 22.785], [8.726, 4.573, 24.543], [8.797, 8.997, 20.754], [6.983, 7.332, 22.776], [3.558, 4.308, 20.484], [10.134, 0.529, 17.44], [4.421, 0.124, 19.253], [1.732, 1.761, 24.591], [3.481, 0.615, 24.166], [7.141, 5.469, 17.291], [8.724, 7.017, 24.603], [5.736, 5.28, 18.976], [8.731, 3.423, 20.962], [9.198, 2.306, 16.918], [3.484, 9.859, 22.584], [6.979, 5.867, 24.172], [8.727, 3.203, 23.07], [8.457, 4.785, 18.744], [5.807, 0.352, 16.893], [1.672, 1.519, 17.61], [10.122, 6.458, 20.155], [6.977, 0.617, 24.17], [8.728, 8.453, 23.068], [1.655, 8.432, 20.933], [1.726, 4.569, 24.544], [8.732, 9.826, 24.536], [3.887, 6.422, 13.589], [10.076, 4.226, 16.842], [1.728, 8.45, 23.067], [3.302, 4.998, 16.829], [3.245, 3.079, 18.9], [8.492, 4.975, 15.951], [5.226, 1.766, 24.598], [5.228, 3.205, 23.07], [5.231, 8.451, 23.069], [1.722, 7.012, 24.597], [6.979, 9.863, 22.587], [10.474, 5.865, 24.173], [6.987, 3.828, 20.001], [0.474, 3.728, 18.684], [1.729, 3.203, 23.068], [3.476, 5.865, 24.175], [1.115, 3.493, 15.654], [8.726, 1.766, 24.597], [6.98, 4.61, 22.588], [1.539, 1.984, 19.538], [8.257, 10.405, 17.325], [2.021, 0.352, 20.455], [0.317, 9.759, 12.99], [5.085, 6.628, 11.287], [4.837, 4.519, 14.782], [7.0, 8.863, 15.913], [0.192, 6.122, 17.233], [4.841, 9.677, 14.615], [7.609, 0.755, 12.379], [0.393, 9.015, 14.759], [6.999, 2.145, 19.026], [6.236, 3.673, 16.729], [2.897, 3.831, 13.59], [8.71, 8.223, 12.389], [3.16, 5.992, 19.713], [7.912, 7.412, 17.698], [6.764, 10.267, 20.056], [0.1, 9.113, 18.48], [2.61, 3.285, 17.137], [3.486, 10.356, 16.794], [1.537, 1.568, 13.644]]}, "structure_after_r2SCAN": {"cell_angstrom": [10.5, 10.5, 30.0], "elements": "Si O O O O Si Si O O O Si O Si O O Si Si O Si Si O O O O O O O Si O O Si O O O O O O O Si O Si Si O O Si O Si O O O O Si O O O O Si O O O Si O O Si O O Si O O Si Si Si O Hf Hf O O O O O O O O Hf O Hf O O O O O Hf O Hf O Hf O O O O O Hf Hf O O Hf Hf O O O O O Hf Hf O O O O Hf Hf O O O O Hf Hf O O O O Hf Hf O O Hf Hf O Hf Hf O O O Hf O O O Ac Ac Ac O O O Ga O O O Ac O O Ac O Ga Ac O", "tags": "00000101101101110010101010110010110000110110010101101101111000011010010022122212111111222121212112212111221211122211112212211211122222211221221111111111111111111111", "positions_angstrom": [[2.89, 8.423, 5.973], [7.888, 6.806, 6.321], [8.286, 2.009, 7.299], [9.665, 8.575, 5.825], [4.387, 8.602, 5.397], [0.192, 0.792, 12.972], [6.776, 9.222, 8.854], [4.22, 3.653, 9.922], [2.413, 5.255, 10.594], [8.072, 8.752, 7.99], [2.791, 7.442, 13.396], [9.936, 3.576, 9.994], [1.938, 3.24, 7.04], [5.177, 10.417, 11.785], [8.733, 5.974, 13.068], [9.307, 5.063, 9.97], [1.843, 8.073, 8.514], [3.144, 2.26, 6.56], [1.421, 6.508, 10.926], [1.388, 6.0, 6.514], [6.061, 2.142, 10.744], [4.971, 0.527, 5.808], [9.128, 8.427, 14.582], [1.742, 9.541, 5.615], [7.946, 5.093, 10.828], [8.966, 5.626, 8.509], [10.374, 6.17, 10.58], [7.856, 4.788, 12.502], [0.643, 9.047, 7.973], [0.4, 2.81, 6.736], [0.19, 2.136, 10.211], [2.182, 4.626, 6.277], [3.639, 8.495, 12.389], [6.267, 4.923, 12.74], [7.006, 9.18, 5.562], [5.868, 2.868, 6.252], [1.496, 6.551, 8.046], [10.315, 5.756, 6.217], [5.01, 9.256, 12.941], [6.377, 8.007, 9.839], [8.16, 8.385, 6.396], [8.047, 1.85, 13.484], [9.462, 1.22, 13.941], [10.125, 0.452, 6.345], [8.85, 5.644, 6.886], [1.726, 2.522, 10.743], [0.329, 9.528, 6.435], [1.953, 7.849, 10.1], [4.987, 1.571, 8.311], [10.232, 1.214, 11.435], [8.353, 3.266, 12.737], [9.874, 1.693, 7.317], [2.093, 8.089, 14.68], [7.005, 1.948, 14.666], [2.157, 7.042, 5.537], [7.099, 10.493, 9.822], [6.474, 0.646, 11.184], [6.306, 8.242, 12.764], [1.511, 6.928, 12.455], [5.635, 9.435, 7.727], [4.702, 1.822, 6.719], [6.578, 3.609, 8.613], [3.113, 8.473, 7.59], [2.055, 2.83, 14.373], [3.195, 2.366, 15.51], [1.97, 3.516, 8.625], [2.597, 3.713, 10.083], [10.328, 1.296, 8.802], [8.047, 4.34, 6.422], [5.455, 2.718, 9.392], [7.188, 3.207, 7.144], [5.518, 9.542, 6.114], [3.588, 1.82, 22.521], [10.588, 0.349, 23.914], [0.277, 9.604, 20.271], [7.084, 1.819, 22.526], [5.333, 4.306, 24.291], [5.339, 6.748, 24.342], [5.295, 8.359, 20.667], [5.34, 9.556, 24.287], [1.786, 3.368, 20.705], [0.749, 10.206, 15.828], [3.529, 8.192, 18.044], [3.558, 9.056, 20.035], [5.34, 3.064, 20.745], [10.39, 4.335, 20.136], [10.585, 4.347, 22.334], [10.582, 7.07, 22.529], [10.593, 9.598, 22.33], [10.329, 0.948, 19.343], [1.84, 9.553, 24.285], [7.118, 1.775, 16.809], [3.585, 4.348, 22.336], [4.039, 6.29, 17.869], [10.586, 1.822, 22.528], [9.622, 7.291, 18.488], [5.552, 6.452, 16.393], [3.586, 7.068, 22.531], [8.834, 4.307, 24.29], [8.97, 8.662, 20.424], [7.09, 7.066, 22.523], [3.742, 4.18, 20.197], [10.15, 0.485, 17.293], [4.477, -0.036, 19.067], [1.84, 1.495, 24.338], [3.589, 0.349, 23.912], [7.04, 5.361, 17.285], [8.832, 6.751, 24.349], [5.63, 5.081, 18.962], [8.86, 3.183, 20.729], [9.187, 2.255, 16.783], [3.592, 9.593, 22.331], [7.086, 5.6, 23.918], [8.834, 2.937, 22.816], [8.469, 4.578, 18.568], [5.844, 0.26, 16.706], [1.67, 1.405, 17.429], [10.157, 6.19, 20.022], [7.085, 0.351, 23.917], [8.836, 8.187, 22.814], [1.718, 8.253, 20.678], [1.834, 4.303, 24.29], [8.84, 9.56, 24.282], [3.926, 6.328, 13.509], [9.934, 4.254, 16.664], [1.835, 8.184, 22.814], [3.149, 4.984, 16.684], [3.337, 2.954, 18.657], [8.285, 4.92, 15.817], [5.334, 1.5, 24.344], [5.335, 2.939, 22.816], [5.339, 8.185, 22.815], [1.83, 6.745, 24.344], [7.087, 9.596, 22.333], [10.581, 5.599, 23.919], [7.07, 3.612, 19.892], [0.683, 3.683, 18.337], [1.837, 2.937, 22.814], [3.583, 5.598, 23.921], [0.962, 3.522, 15.439], [8.834, 1.499, 24.343], [7.087, 4.344, 22.335], [1.721, 1.8, 19.362], [8.284, 10.31, 17.193], [2.133, 0.179, 20.299], [0.33, 9.683, 12.913], [5.185, 6.477, 11.294], [4.811, 4.329, 14.763], [6.972, 8.716, 15.824], [-0.079, 6.148, 17.132], [4.86, 9.632, 14.467], [7.588, 0.72, 12.34], [0.408, 8.884, 14.7], [7.088, 1.943, 18.893], [6.152, 3.55, 16.764], [2.819, 3.8, 13.386], [8.804, 8.146, 12.303], [3.122, 5.878, 19.564], [7.741, 7.337, 17.788], [6.85, 10.033, 19.758], [0.12, 9.028, 18.285], [2.358, 3.322, 17.042], [3.47, 10.317, 16.567], [1.486, 1.541, 13.542]]}, "run_times": ["melt and quench of 2 cells with the learned potential PET-MAD, 64 runs (164 atoms): 3,773 to 7,438 s each on 4 vCPUs (AMD EPYC).", "r²SCAN relaxation, 128 runs (164 atoms): 340 to 8,489 s each on 16 vCPUs (AMD EPYC, Intel Xeon).", "HSE06 single point, 4 runs (164 atoms): 819 to 1,460 s each on 16 vCPUs (AMD EPYC)."]}